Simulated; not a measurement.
{"material": "amorphous Y₀.₈Pr₀.₂O₁.₅ on monolayer MoS₂", "family": "amorphous insulators on monolayer channels", "design": {"channel": "MoS2", "host": "Y", "guest": "Pr", "share": 0.2, "nitrogen": 0}, "what": "one cell of amorphous Y₀.₈Pr₀.₂O₁.₅", "formula": "Pr8Y32O60", "method": "Quenched from the melt with the learned potential PET-MAD, which also gave the vibrations, and relaxed with its cell in r²SCAN (our DFT code). The gap with vibrations is from one snapshot, so its difference from the gap at rest is noisy. A gap is at Γ. It passes over one filled level for every 20 anions, and up to as many empty ones that are spread over fewer than ten atoms. The optical permittivity is from r²SCAN in VASP.", "check_against_measurements": {"summary": "This method failed its check, against 20 barriers for holes by photoemission on MoS₂ and WS₂ of one or more layers. A change of insulator was 1.31 eV off (root mean square), where 0.5 was allowed and predicting no change gives 1.28. The values were 1.0 eV off, and the worst, one each of TiO₂ and ZnO, 2.5 eV. Three changes of channel on silica were 0.95 eV off, against 0.57. Six conduction edges by internal photoemission were from 0.4 eV too low to 1.4 eV too high. These figures are from before hydrogen was tethered to the anions in the melt. The channel's gap, which the barrier for electrons subtracts, is unchecked, as are the density, the permittivity and the bonds.", "properties": {}}, "known_limit": "Where our DFT code holds a lanthanide's 4f shell in the core, it uses pslibrary's PAW files with an added f projector. That projector was set by agreement with VASP, so a repeat in VASP isn't wholly independent.", "caveats": ["The learned potential treated Pr as La. DFT has Pr with its 4f shell in the core, so the edges leave out any 4f levels.", "By our own rule, a cell is partly crystallised if its cations' strongest Bragg peak is over half a perfect crystal's. Glassy ones have 0.15 to 0.4 of it, and some lie between.", "The hybrid's gaps of these glasses can miss those of real films by about 2 eV either way. Silica's is 9.9 eV against a measured 8.9 (Afanas'ev and Stesmans, 2000)."], "quench_ps": 13.8, "partly_crystallised": false, "density_g_cm3": 5.265, "optical_permittivity_zz": 3.871, "gap_ev": {"r2scan": 4.208, "hse06": 5.182, "dielectric_dependent_pbe0": 5.988, "dielectric_dependent_pbe0_with_vibrations": 5.575}, "cations": {"Pr": {"anions_around": 6.25, "median_bond_angstrom": 2.451}, "Y": {"anions_around": 6.219, "median_bond_angstrom": 2.294}}, "largest_force_left_ev_angstrom": 0.02, "structure_from_learned_potential": {"lattice_angstrom": [[11.631, 0.0, 0.0], [0.0, 11.631, 0.0], [0.0, 0.0, 11.631]], "sites_fractional": [["Y", 0.0329, 0.4392, 0.4547], ["Y", 0.5992, 0.8012, 0.8647], ["O", 0.5513, 0.3511, 0.6364], ["Pr", 0.6352, 0.0293, 0.6631], ["Pr", 0.8063, 0.3769, 0.8746], ["O", 0.0009, 0.2143, 0.862], ["Y", 0.2642, 0.654, 0.4018], ["Pr", 0.051, 0.6104, 0.8981], ["O", 0.6226, 0.4306, 0.9222], ["O", 0.7016, 0.1215, 0.5014], ["Y", 0.762, 0.5344, 0.334], ["O", 0.1214, 0.5417, 0.3124], ["Y", 0.9854, 0.7259, 0.3633], ["Y", 0.3371, 0.0765, 0.0725], ["O", 0.6827, 0.3845, 0.4204], ["O", 0.9092, 0.4034, 0.3025], ["O", 0.6296, 0.1772, 0.2151], ["Y", 0.4455, 0.7736, 0.1338], ["O", 0.733, 0.8713, 0.7393], ["O", 0.779, 0.2295, 0.0274], ["Y", 0.0615, 0.2818, 0.6904], ["Y", 0.3326, 0.9807, 0.6297], ["Y", 0.6151, 0.0199, 0.0981], ["O", 0.7515, 0.1889, 0.757], ["O", 0.1788, 0.4881, 0.0528], ["O", 0.6052, 0.6736, 0.7178], ["O", 0.6282, 0.7085, 0.1858], ["O", 0.8862, 0.6361, 0.2153], ["Y", 0.0826, 0.1623, 0.2527], ["O", 0.7031, 0.9317, 0.2445], ["Y", 0.2497, 0.5146, 0.6872], ["O", 0.1962, 0.14, 0.6673], ["Pr", 0.5324, 0.1227, 0.3794], ["O", 0.5506, 0.9065, 0.5079], ["Pr", 0.7858, 0.6656, 0.6105], ["Y", 0.1199, 0.3264, 0.9638], ["Y", 0.6348, 0.5749, 0.0518], ["Y", 0.8138, 0.7968, 0.135], ["O", 0.9319, 0.3209, 0.5717], ["Y", 0.613, 0.7965, 0.3587], ["O", 0.9546, 0.8746, 0.2364], ["O", 0.4143, 0.5627, 0.6091], ["Y", 0.0032, 0.4905, 0.1674], ["Y", 0.5101, 0.451, 0.4721], ["Y", 0.5549, 0.4942, 0.7525], ["Y", 0.12, 0.8527, 0.1255], ["O", 0.4167, 0.7656, 0.3224], ["O", 0.3765, 0.426, 0.8287], ["O", 0.8997, 0.5767, 0.4695], ["O", 0.498, 0.1534, 0.9719], ["O", 0.1461, 0.616, 0.552], ["O", 0.6152, 0.6311, 0.4665], ["O", 0.1968, 0.0173, 0.2075], ["O", 0.744, 0.7061, 0.9603], ["O", 0.1825, 0.3765, 0.5809], ["O", 0.158, 0.2809, 0.3695], ["O", 0.483, 0.9023, 0.9961], ["Y", 0.2764, 0.2331, 0.5033], ["Pr", 0.2851, 0.4027, 0.2386], ["O", 0.2144, 0.9548, 0.9791], ["O", 0.169, 0.7838, 0.2978], ["Y", 0.3163, 0.824, 0.8832], ["O", 0.1067, 0.4328, 0.8005], ["O", 0.2772, 0.7359, 0.0572], ["O", 0.4493, 0.8599, 0.7429], ["O", 0.4896, 0.6701, 0.9538], ["Y", 0.4117, 0.233, 0.8214], ["Y", 0.3382, 0.5541, 0.973], ["O", 0.2039, 0.9029, 0.7461], ["O", 0.4272, 0.2868, 0.4112], ["O", 0.7539, 0.9483, 0.9865], ["O", 0.3587, 0.2416, 0.1561], ["O", 0.3745, 0.5162, 0.3604], ["O", 0.9862, 0.772, 0.0109], ["O", 0.2524, 0.1909, 0.9193], ["O", 0.2387, 0.6559, 0.8214], ["O", 0.294, 0.8162, 0.5288], ["O", 0.965, 0.9825, 0.8382], ["Y", 0.8728, 0.8287, 0.8618], ["Y", 0.8395, 0.1055, 0.8994], ["O", 0.9625, 0.7113, 0.7417], ["O", 0.944, 0.4672, 0.9842], ["O", 0.0033, 0.8605, 0.5], ["O", 0.7515, 0.4711, 0.7039], ["Y", 0.108, 0.7845, 0.6287], ["O", 0.7942, 0.7794, 0.4126], ["Y", 0.7406, 0.3055, 0.5829], ["Y", 0.1338, 0.0531, 0.8378], ["Y", 0.8017, 0.2699, 0.2143], ["Pr", 0.544, 0.3138, 0.0897], ["O", 0.0514, 0.2933, 0.1321], ["O", 0.4477, 0.9809, 0.2142], ["O", 0.7024, 0.4392, 0.1691], ["O", 0.3356, 0.0605, 0.4559], ["Pr", 0.8521, 0.9761, 0.394], ["O", 0.9076, 0.1339, 0.2928], ["O", 0.4463, 0.4898, 0.11], ["Y", 0.4796, 0.7403, 0.5932], ["Y", 0.3036, 0.918, 0.3426], ["O", 0.4525, 0.1128, 0.6883]]}, "structure_after_r2scan": {"lattice_angstrom": [[11.366, 0.206, 0.006], [0.206, 11.894, 0.243], [0.006, 0.243, 11.516]], "sites_fractional": [["Y", 0.0317, 0.4357, 0.459], ["Y", 0.5959, 0.7913, 0.865], ["O", 0.5358, 0.345, 0.6511], ["Pr", 0.6364, 0.0207, 0.6544], ["Pr", 0.8416, 0.3841, 0.8706], ["O", 0.0001, 0.2181, 0.8721], ["Y", 0.272, 0.6533, 0.4056], ["Pr", 0.0479, 0.6164, 0.9067], ["O", 0.6476, 0.4422, 0.9248], ["O", 0.7085, 0.1116, 0.4923], ["Y", 0.7557, 0.5318, 0.3404], ["O", 0.1268, 0.5349, 0.3146], ["Y", 0.985, 0.7216, 0.3706], ["Y", 0.326, 0.0808, 0.0659], ["O", 0.6772, 0.3887, 0.4351], ["O", 0.9094, 0.4041, 0.3134], ["O", 0.6396, 0.1783, 0.2085], ["Y", 0.4592, 0.743, 0.133], ["O", 0.7272, 0.8597, 0.7347], ["O", 0.7779, 0.2472, 0.015], ["Y", 0.072, 0.2821, 0.7012], ["Y", 0.3317, 0.9778, 0.6251], ["Y", 0.6082, 0.0226, 0.0996], ["O", 0.7298, 0.1747, 0.7506], ["O", 0.1649, 0.4877, 0.0505], ["O", 0.6018, 0.6664, 0.7251], ["O", 0.6454, 0.694, 0.1949], ["O", 0.8851, 0.6387, 0.22], ["Y", 0.0993, 0.1721, 0.2441], ["O", 0.7018, 0.9279, 0.2454], ["Y", 0.2452, 0.516, 0.6922], ["O", 0.1865, 0.1314, 0.6553], ["Pr", 0.5346, 0.1228, 0.3724], ["O", 0.5402, 0.908, 0.5045], ["Pr", 0.7863, 0.6651, 0.6146], ["Y", 0.1386, 0.3154, 0.9793], ["Y", 0.6983, 0.5744, 0.0471], ["Y", 0.8155, 0.8056, 0.1333], ["O", 0.9336, 0.3195, 0.5873], ["Y", 0.6195, 0.7974, 0.3623], ["O", 0.9548, 0.8679, 0.2378], ["O", 0.4038, 0.5688, 0.5997], ["Y", 0.9978, 0.4929, 0.1711], ["Y", 0.5022, 0.448, 0.4769], ["Y", 0.5619, 0.4913, 0.7589], ["Y", 0.122, 0.8511, 0.13], ["O", 0.4255, 0.7729, 0.3172], ["O", 0.3778, 0.4267, 0.8321], ["O", 0.8978, 0.5738, 0.472], ["O", 0.4966, 0.1574, 0.978], ["O", 0.1422, 0.6198, 0.5508], ["O", 0.6171, 0.6342, 0.4752], ["O", 0.1927, 0.0092, 0.2058], ["O", 0.7549, 0.7313, 0.9615], ["O", 0.1944, 0.3752, 0.5904], ["O", 0.1539, 0.2842, 0.3739], ["O", 0.487, 0.8854, 0.0085], ["Y", 0.2774, 0.2283, 0.5062], ["Pr", 0.2866, 0.4027, 0.2493], ["O", 0.2149, 0.9566, 0.9778], ["O", 0.1738, 0.7792, 0.3016], ["Y", 0.3095, 0.8205, 0.8868], ["O", 0.0859, 0.4346, 0.8125], ["O", 0.2804, 0.7244, 0.0571], ["O", 0.4455, 0.856, 0.7459], ["O", 0.5073, 0.6487, 0.9686], ["Y", 0.4279, 0.2348, 0.806], ["Y", 0.3409, 0.5477, 0.9759], ["O", 0.1995, 0.9016, 0.7455], ["O", 0.4212, 0.2923, 0.3976], ["O", 0.761, 0.9626, 0.9904], ["O", 0.2472, 0.2358, 0.1282], ["O", 0.3903, 0.5284, 0.3445], ["O", 0.9943, 0.7819, 0.0062], ["O", 0.257, 0.1881, 0.8885], ["O", 0.2373, 0.6553, 0.8208], ["O", 0.295, 0.816, 0.529], ["O", 0.9549, 0.9984, 0.8166], ["Y", 0.8762, 0.8435, 0.8549], ["Y", 0.8314, 0.1141, 0.8985], ["O", 0.9618, 0.7146, 0.7429], ["O", 0.8927, 0.5159, 0.9957], ["O", 0.0102, 0.8643, 0.4947], ["O", 0.7503, 0.462, 0.7], ["Y", 0.1115, 0.7853, 0.6285], ["O", 0.7977, 0.7855, 0.4349], ["Y", 0.7397, 0.2988, 0.5919], ["Y", 0.13, 0.0515, 0.8301], ["Y", 0.8227, 0.2712, 0.2071], ["Pr", 0.5737, 0.3185, 0.0705], ["O", 0.0085, 0.3032, 0.1227], ["O", 0.4457, 0.0175, 0.2184], ["O", 0.7071, 0.4352, 0.1778], ["O", 0.3306, 0.0625, 0.4486], ["Pr", 0.8602, 0.9766, 0.3904], ["O", 0.9231, 0.1304, 0.2865], ["O", 0.4218, 0.4422, 0.1057], ["Y", 0.4778, 0.7386, 0.594], ["Y", 0.3076, 0.9201, 0.3408], ["O", 0.4492, 0.1096, 0.6772]]}, "run_times": ["r²SCAN and HSE06 on the channel in our DFT code, 2 runs (3 to 12 atoms): 8 to 30 s each on 16 vCPUs (AMD EPYC, Intel Xeon).", "melt, quench and vibrations of the glass with PET-MAD, 6 runs (100 atoms): 2,038 to 2,684 s each on 4 vCPUs (AMD EPYC).", "r²SCAN relaxation of the glass in our DFT code, 6 runs (100 atoms): 202 to 702 s each on 16 vCPUs (AMD EPYC).", "levels of the glass in our DFT code, once with HSE06 and twice with dielectric-dependent PBE0, 6 runs (100 atoms): 234 to 413 s each on 16 vCPUs (AMD EPYC, Intel Xeon).", "melt and quench of the film with PET-MAD, 16 runs (122 atoms): 1,255 to 2,001 s each on 4 vCPUs (AMD EPYC).", "relaxation of the sheet on the film with PET-MAD and D3, 16 runs (158 atoms): 314 to 650 s each on 4 vCPUs (AMD EPYC, Intel Xeon).", "r²SCAN+rVV10 relaxation of the stack in our DFT code, 15 runs (158 atoms): 95 to 262 s each on 16 vCPUs (AMD EPYC, Intel Xeon).", "r²SCAN+rVV10 relaxation of the stack in our DFT code, with no result as it stopped with an error, 2 runs: 25 to 27 s each on 16 vCPUs (AMD EPYC)."]}